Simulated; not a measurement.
{"formula": "Bi2Pt2O7", "space_group": "Fd-3m", "property": "point defect", "of": {"defect": "interstitial O"}, "method": {"name": "HSE06 supercell at one k-point, with the atoms held where r²SCAN left them after a search in PBEsol, and corrected for its size", "program": "VASP 6.6.1, with our DFT code for the band gap and the permittivities, and pydefect 0.10.1 for the correction"}, "notes": ["Charges from 0 to −2 were calculated, in a supercell of 88 atoms whose images lie 10.4 Å apart. There, at one mean-value k-point, away from Γ, VASP relaxed ten defect structures with PBEsol, and then, with r²SCAN, the best at each charge that the defect held. A relaxation stops, often at its first step in the second functional, once it is predicted to gain under 4 meV more in the first or 8 meV in the second, and that gain is counted. One that runs out of steps may have up to 50 meV left. The size correction (after Kumagai and Oba) uses a static permittivity of 34.", "Only its likeliest places were calculated, so a lower one may have been missed. Only the nearest neighbours are listed, so longer bonds may be left out.", "The remaining notes are on the crystal's structure and ground state.", "The ground state's two gaps alone don't show whether spin–orbit coupling has inverted the bands.", "With spin–orbit coupling a gap in r²SCAN is usually too narrow, unless the bands are inverted, so it needn't be nearer the real one than the gap without."], "caution": "Some of these results are doubtful; see the notes after them.", "structure": {"origin_choice": 2, "cell": {"a": 10.423}, "sites": [["Bi", "16c", 0, 0, 0], ["Pt", "16d", 0.5, 0.5, 0.5], ["O", "8a", 0.125, 0.125, 0.125], ["O", "48f", 0.4183, 0.125, 0.125]], "relaxed_in": "r²SCAN", "starting_structure": "a calculated one from the Materials Project"}, "values": {"host_band_gap_eV": 2.09, "stable_charges": null, "transition_levels": [{"charges": "0/-1", "above_valence_band_eV": null, "below_conduction_band_eV": null}, {"charges": "-1/-2", "above_valence_band_eV": null, "below_conduction_band_eV": null}]}, "ground_state": {"method": "r²SCAN", "program": "our DFT code", "energy_above_hull_meV_per_atom": 11, "magnetic_order": "none"}, "notes_on_the_results": {"notes": ["VASP then ran HSE06 on three of the defect's structures and on the perfect cell, with the atoms held. Those are the states that were stable in r²SCAN or might become so, and the hybrid hasn't tested any other charge. The valence-band top is the perfect cell's highest level, moved by r²SCAN's step from its k-point to the true top, and the gap of 2.1 eV is HSE06's by our DFT code. These values leave out spin–orbit coupling, which narrows the ground state's gap by 0.25 eV.", "As the Fermi level rises through the gap, the defect's charge seems to go from 0 to −1, then −2. (0/−1) isn't settled: at a charge of 0, a further hole may well be held like the one before it, but this method can't show by how much. (−1/−2) isn't settled: at a charge of −1, the search for a trapped hole found only one that has at most a quarter of its orbital on any one atom, and whose depth this method can't give. It isn't known whether the defect can turn positive.", "Counting from the valence-band top, the study from r²SCAN's energies, in the same gap, has (0/−1) not settled; (−1/−2) not settled. Not all of that study's levels are settled.", "At a charge of −2, it has 3 Bi at 2.19 Å and 7 O at 2.33 to 2.55 Å.", "In HSE06 some of the charge is in a band at a charge of −1, so that state is left out.", "At a charge of 0, HSE06 leaves a force of 1.6 eV/Å, net of any in the perfect cell, on an atom of a localised state that misses being stable by 0.26 eV, so that state might gain up to some tenths of an eV by relaxing.", "These further numbers aren't settled. A state at a charge of −1 isn't counted, since some of the charge is in a band. If it is counted, then by HSE06's own states, at 0, −1 and −2, (0/−1) lies 0.30 eV inside the valence band, and (−1/−2) lies 0.14 eV above the valence-band top. The energy of a hole in a wide orbital depends on the cell. At its one k-point, the perfect crystal's highest filled level lies 0.08 eV below the valence-band top, and the hole gains up to 0.12 eV by exchange with itself.", "The remaining notes are on the crystal's structure and ground state.", "In our tests on compounds of Rh, Ir, Pd, Pt or Au with oxygen or a halogen, so narrow a gap in r²SCAN was typically 45 to 65% narrower than HSE06's, which may itself be too wide."], "on_the_method": {"known_error": "This sort of defect wasn't checked systematically, but donors' levels deeper than 0.1 eV were 0.3 eV from measured ones on average, and anion vacancies' 0.5 eV."}}, "run_times": {"this_property": ["Our DFT code, HSE06 single point (22 atoms, 4×4×4 k-mesh): 23 s on 16 vCPUs (AMD EPYC).", "Our DFT code, r²SCAN single point with band energies (22 atoms, 4×4×4 k-mesh, bands at 4 k-points): 14 s on 4 vCPUs (Intel Xeon).", "Our DFT code, r²SCAN DFPT Γ-point phonons, permittivity and Born charges with their ground state (22 atoms, 5×5×5 k-mesh, further k-points of its own for the field's response): 86 s on 16 vCPUs (AMD EPYC).", "Our DFT code, r²SCAN DFPT Γ-point phonons with their ground state (22 atoms, 7×7×7 k-mesh): 2.9 min on 16 vCPUs (AMD EPYC).", "pydefect, finite-size charge corrections, 15 runs: 1 to 6 s each on 4 vCPUs (AMD EPYC), summing to 38 s.", "Its runs, timed or not, include those on the perfect crystal, and the semilocal search for the defect's structures."]}}